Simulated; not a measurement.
{"formula": "CaCuSeF", "space_group": "P4/nmm", "property": "vacancy", "of": {"defect": "F vacancy", "charge": 0}, "method": {"name": "r²SCAN supercell, relaxed in a fixed cell", "program": "dft", "known_error": "In 25 pure metals the vacancy's energy was 0.3 eV from the measured one on average and up to 1.1 eV off, and five vacancies other than O's in compounds with a gap were 0.2 to 1.1 eV too low; no alloy or metallic compound was checked, and of magnetic compounds only two oxides, whose O vacancies were 0.3 and 0.9 eV too high."}, "notes": ["It is in a supercell of 64 atoms that repeats every 11.0 Å.", "In the compound the chemical potential of F is at most its element's, and wherever it is lower, the vacancy costs less by as much.", "Only the neutral defect was calculated, though in a crystal with a gap a charged one may cost less.", "The remaining notes are on the crystal's structure and ground state.", "r²SCAN puts Cu's and Ag's filled d levels too high, so such a compound's gap is typically 0.6 to 1.1 eV too narrow, and can close."], "values": {"formation_energy_with_its_atom_put_in_its_element_eV": 6.78, "the_same_with_no_atom_moved_eV": 6.8, "element_as": "F₂ molecules", "change_of_net_moment_muB": 1.0}, "structure": {"origin_choice": 2, "cell": {"a": 3.885, "c": 8.652}, "sites": [["Ca", "2c", 0.25, 0.25, 0.3488], ["Cu", "2a", 0.75, 0.25, 0], ["Se", "2c", 0.25, 0.25, 0.8177], ["F", "2b", 0.75, 0.25, 0.5]], "relaxed_in": "r²SCAN", "starting_structure": "a calculated one, made by putting other elements into a structure from the Materials Project or the Crystallography Open Database and relaxing it with the learned potential PET-OMat"}, "ground_state": {"method": "r²SCAN", "program": "dft", "energy_above_hull_meV_per_atom": 11, "magnetic_order": "none"}, "notes_on_the_results": {"notes": ["Relaxing moves the nearest atoms: 4 Ca by 0.03 Å outwards; 4 F by 0.01 Å inwards.", "The crystal's gap in r²SCAN is 1.82 eV, and the vacancy leaves 1.0 electrons in it, about 0.9 eV above the valence band.", "A learned potential (PET-OMat) gave DFT its first guess, and found no other low minimum by pushing the atoms around this vacancy."]}, "run_times": {"this_property": ["The learned potential PET-OMat, relaxations of a supercell with a vacancy (63 atoms, 1 defect position): 31 s on 16 vCPUs (AMD EPYC).", "r²SCAN relaxation in a fixed cell, 3 runs (2×2×2 k-mesh): from 21 s (63 atoms, 5 steps) to 37 s (63 atoms, spin-polarised, 4 steps) on 16 vCPUs (AMD EPYC), summing to 83 s.", "r²SCAN single point, 4 runs (63 atoms, spin-polarised): from 24 s (2×2×2 k-mesh) to 39 s (16 k-points) on 16 vCPUs (AMD EPYC), summing to 2.0 min.", "r²SCAN single point, 2 runs (8 atoms): 7 s (64 k-points) and 7 s (128 k-points) on 4 vCPUs (AMD EPYC).", "Together these used 63 vCPU-minutes.", "Its runs, timed or not, include those on the perfect crystal, but not any shared ones behind its element's energy."]}}